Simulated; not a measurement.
{"formula": "CsBiZn2Br8", "space_group": "R-3", "property": "effective masses", "method": {"name": "r²SCAN+rVV10 without spin–orbit coupling or phonons, as the bare bands' conductivity masses, averaged over each edge's carriers at 300 K", "program": "The DFT code and BoltzTraP2 26.3.1"}, "notes": ["A carrier's mass is the harmonic mean over directions.", "The distance to the next band is the least at one k-point, among the states within 0.1 eV of the edge.", "Spin–orbit coupling on its heavy atoms can change the masses markedly.", "Coordinates of k are in the reciprocal axes of the conventional cell.", "The remaining notes are on the crystal's structure and ground state.", "Without spin–orbit coupling, the gap in r²SCAN+rVV10 of a compound of Pb, Bi or Po can be far wider than the real one, as it is in PbTe and Bi₂Te₃.", "With spin–orbit coupling a gap in r²SCAN+rVV10 is usually too narrow, so it needn't be nearer the real one than the gap without."], "caution": "Some of these results are doubtful; see the notes after them.", "values": {"electron_mass_mₑ": 0.78, "electron_masses_by_direction_mₑ": {"in the ab plane": 0.55, "along c": 5.3}, "electron_density_of_states_mass_mₑ": 1.1, "effective_density_of_conduction_states_at_300_K_per_cm3": 2.9e+19, "conduction_bottom_at": "zone-boundary point k = (0, 0, 1.5)", "distance_to_the_next_conduction_band_eV": 0.24, "hole_mass_mₑ": 6.3, "hole_masses_by_direction_mₑ": {"in the ab plane": 4.4, "along c": 45}, "hole_density_of_states_mass_mₑ": 9.1, "effective_density_of_valence_states_at_300_K_per_cm3": 6.9e+20, "valence_top_at": "near k = (0.64, −0.32, 0.69)", "distance_to_the_next_valence_band_eV": 0.0}, "structure": {"cell": {"a": 6.765, "c": 29.25}, "sites": [["Cs", "3a", 0, 0, 0], ["Bi", "3b", 0, 0, 0.5], ["Zn", "6c", 0, 0, 0.2525], ["Br", "6c", 0, 0, 0.3319], ["Br", "18f", 0.0064, 0.3189, 0.8897]], "relaxed_in": "r²SCAN+rVV10", "starting_structure": "a calculated one from the Alexandria database"}, "ground_state": {"method": "r²SCAN+rVV10", "program": "dft", "energy_above_hull_meV_per_atom": 27, "magnetic_order": "none"}, "notes_on_the_results": {"on_the_method": {"known_error": "We have no test on bands as narrow as its holes', whose masses depend strongly on the functional, and whose real carriers often hop as small polarons."}}, "run_times": {"this_property": ["r²SCAN+rVV10 single point with band energies, 5 runs (12 atoms, 32 k-points): from 9 s (bands at 35 k-points) to 30 s (bands at 269 k-points) on 16 vCPUs (Intel Xeon), summing to 1.8 min.", "r²SCAN+rVV10 single point with band energies (12 atoms, 32 k-points, bands at 1 k-point): 10 s on 4 vCPUs (Intel Xeon).", "BoltzTraP2, band interpolation and Boltzmann transport (12 atoms, 6 bands, 527 irreducible k-points): 6 s on 4 vCPUs (AMD EPYC).", "Together these used 29 vCPU-minutes."]}}